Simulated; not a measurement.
{"formula": "Ba3BiHf2O9", "space_group": "P-3m1", "property": "magnetic ground state among collinear orders", "method": {"name": "r²SCAN", "program": "dft", "known_error": "On insulators without a U in our tests, it told rightly whether a magnet has a net moment or is an antiferromagnet in 124 of 135, missed measured ordered moments by 0.4 μB on average, and gave an order to 9 of 22 that really have none. Its competing phases and elements may have used any of our builds. Put on one zero, their energies agreed within 0.13 meV per atom in nine of ten, but about one magnetic run in fifty ended in another state."}, "notes": ["The moments are spins alone, and a site's is that within a sphere whose radius is about 0.4 of its atom's shortest bond.", "A label such as O2 counts that element's sites, in the structure's order.", "The values leave out spin–orbit coupling."], "caution": "Some of these results are doubtful; see the notes after them.", "structure": {"cell": {"a": 6.002, "c": 7.362}, "sites": [["Ba", "1a", 0, 0, 0], ["Ba", "2d", "1/3", "2/3", 0.3356], ["Bi", "1b", 0, 0, 0.5], ["Hf", "2d", "1/3", "2/3", 0.8413], ["O", "3e", 0.5, 0, 0], ["O", "6i", 0.1724, 0.8276, 0.6756]], "relaxed_in": "r²SCAN", "starting_structure": "a calculated one from the Alexandria database"}, "values": {"magnetic_order": "antiferromagnetic", "kind_of_order_is_decided_in_this_method": true, "net_moment_μB_per_formula_unit": 0.0, "site_moments_μB": {"Bi": [0.14, -0.14], "Hf": [0.01, -0.01], "O2": [0.11, -0.11]}, "list_of_orders": [{"order": "the ground state's order (spins opposed in none of the O2–O2 pairs at 2.90 Å and all at 5.10 Å)", "energy_meV_per_magnetic_atom": -10.0}, {"order": "spins opposed in 2/3 of the O2–O2 pairs at 2.90 Å and none at 5.10 Å", "energy_meV_per_magnetic_atom": -2.2}, {"order": "spins opposed in 2/3 of the O2–O2 pairs at 2.90 Å and all at 5.10 Å", "energy_meV_per_magnetic_atom": -0.4}, {"order": "parallel spins", "energy_meV_per_magnetic_atom": 0}]}, "ground_state": {"method": "r²SCAN", "program": "dft", "energy_above_hull_meV_per_atom": 53}, "notes_on_the_results": {"notes": ["By their coarse meshes of k-points, the list's energies can be several meV off.", "Spins are parallel out to 4.72 Å, and opposed in all of the O2–O2 pairs at 5.10 Å and in none at 5.20 Å. Each spin is spread over several atoms or lies between them. The spin density's absolute value adds up to 1.09 μB per formula unit, and the moments within atomic spheres, without their signs, to 0.85. The state that counts as parallel spins has a net moment of 1.00 μB per formula unit.", "This is the lowest state found from eight collinear starts. The list's distances and energies, per magnetic atom, are from rougher runs with fewer k-points, on the structure relaxed from parallel spins. With the full k-points, and relaxed only where that promised a gain, this state lies 1.4 meV per magnetic atom below parallel spins. Relaxing this order promised next to no gain, so its structure is the one to which the parallel start relaxed. The list leaves out the starts that lost their opposed spins, or that were compared only on other k-points. On the structure relaxed from parallel spins, this order lies 1.4 meV per magnetic atom below them with the full k-points, and 1.4 below them with a finer mesh. The atoms that count as magnetic here are all of the Bi and 2/3 of the O.", "The ground state's band edges weren't searched for again with spin–orbit coupling, so its gap with that may be too wide.", "Where a spin is spread over several atoms, as here, the gap in r²SCAN was typically about half of HSE06's in our tests.", "By the formula's charges, its Bi has a partly filled s shell, so in the real crystal those ions may split into two valences, and have no moments. In our tests the lowest forms of BaBiO₃, SrBiO₃ and BiO₂ had two Bi sites and no moments."]}}